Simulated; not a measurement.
{"material": "amorphous Al₇₄Lu₂₆ oxide", "family": "amorphous high-κ oxides", "design": {"base": "Al", "second": "Lu", "second_percent": 26, "third": null, "third_percent": 0, "fourth": null, "fourth_percent": 0, "nitrogen": 0}, "nominal_atomic_percent": {"Al": 29.6, "Lu": 10.4, "O": 60.0}, "method": "The learned potential PET-MAD-S 1.6 cooled 6 melts of about 100 atoms (starting temperature 3300 to 3900 K) at 72 to 85 K/ps, with its pressure corrected to DFT's, to 45% of their starting temperature, and then to 300 K in a few ps. r²SCAN+rVV10 then relaxed each glass's atoms and volume at 0 K. Springs kept the hot anions from pairing. So fast a quench leaves more disorder than a real glass has, and the composition may really crystallise or unmix. VASP then calculated the cells in r²SCAN+rVV10 at one k-point, without spin. A cell counts as relaxed if no force is over 0.15 eV/Å. A learned potential proposes how the ions follow a strain or a field, and directions in which it slides are pinned. That can leave one cell's modulus a fifth too high. The moduli are Voigt's averages, an upper bound. Neighbours are counted within 1.32 times the cation's usual distance to its three nearest anions, and their means are over the cations. The mean bond length averages each kind of bond's median. The formation energy is from the elements' crystals and molecules, whose runs had their own cutoff and k-meshes, with no correction. The electrons' responses are plain r²SCAN's. The spectrum is of independent electrons on a finer mesh, with the empty bands raised by HSE06's shift. Tauc's line is fitted where α is 30,000 to 200,000 per cm, and no gap is given where it ends well below the cells' lowest transitions. The index is at 633 nm, from ε∞ in a finite field, with that spectrum's dispersion.", "check_against_measurements": {"summary": "Against measurements on dense films and bulk glasses of oxides and oxynitrides, this method's mean error, and its root-mean-square error in a change, were: density 1% low and 5% (45 cases); Young's modulus 18% low and 21% (29 cases); index 1% high and 3% (34 cases); dielectric constant κ 3% low and 37% (76 cases); Tauc gap 13% low and 23% (31 cases, and 1 with no value). Over amorphous materials of all sorts, they were 1% high and 2% for 50 bond lengths, and 1% high and 13% for 53 coordination numbers. No formation energy or thermal conductivity was compared.", "properties": {"density": {"bar": "met", "least_change_taken_as_resolved": "12%"}, "Young's modulus": {"bar": "missed, with an error in a change of 21% (23% among films), against a bar of 11% and 64% for predicting no change", "least_change_taken_as_resolved": "26%"}, "refractive index": {"bar": "missed, with an error in a change of 4.1% among films, against a bar of 3.5% and 19% for predicting no change", "least_change_taken_as_resolved": "7%"}, "dielectric constant κ": {"bar": "missed, with an error in a change of 37% (45% among films), against a bar of 15% and 90% for predicting no change", "least_change_taken_as_resolved": "57%"}, "Tauc gap": {"bar": "missed, with an error in a change of 23%, against a bar of 9% and 39% for predicting no change", "least_change_taken_as_resolved": "26%"}, "mean bond length": {"bar": "missed, with an error in a change of 2.7% among films, against a bar of 2% and 22% for predicting no change", "least_change_taken_as_resolved": "4%"}, "mean coordination number": {"bar": "missed, with an error in a change of 13% (15% among films), against a bar of 10% and 69% for predicting no change", "least_change_taken_as_resolved": "17%"}}}, "density_g_per_cm3": {"mean": 5.068, "standard_error": 0.078, "cells": 6}, "youngs_modulus_gpa": {"mean": 140.138, "standard_error": 3.223, "cells": 6}, "refractive_index": {"mean": 1.759, "standard_error": 0.013, "cells": 4}, "static_dielectric_constant": {"mean": 10.647, "standard_error": 0.709, "cells": 4}, "tauc_gap_ev": {"mean": 5.43, "standard_error": 0.11, "cells": 4}, "mean_coordination": {"mean": 5.025, "standard_error": 0.059, "cells": 6}, "mean_bond_length_angstrom": {"mean": 1.952, "standard_error": 0.006, "cells": 6}, "formation_energy_ev_per_atom": {"mean": -3.365, "standard_error": 0.007, "cells": 6}, "reuss_lower_bound_on_youngs_modulus_gpa": 125.538, "neighbours": {"Al": {"O": {"number": 4.528, "median_distance_angstrom": 1.8}}, "Lu": {"O": {"number": 6.452, "median_distance_angstrom": 2.258}}, "O": {"Al": {"number": 2.239, "median_distance_angstrom": 1.8}, "Lu": {"number": 1.111, "median_distance_angstrom": 2.258}}}, "spectrum": {"note": "Near and below the gap it includes the defect states that so fast a quench leaves.", "photon_energy_ev": [4.4, 4.9, 5.4, 5.9, 6.4, 6.9, 7.4, 7.9, 8.4], "epsilon_2": [0.0, 0.002, 0.018, 0.095, 0.248, 0.471, 0.745, 1.196, 1.779]}, "notes_on_the_results": {"remarks": ["HSE06's highest filled and lowest empty levels at Γ, which may be a defect's, lie 5.37, 4.90, 5.26, 5.20 eV apart in the cells. It puts the six levels on each side of the gap 1.23 eV further apart, on average, than r²SCAN does.", "Tauc's line is fitted to the cells' mean r²SCAN spectrum of independent electrons, raised by that much, where α is 30,000 to 200,000 cm⁻¹. α first reaches 10,000 cm⁻¹ at 5.60 eV and 100,000 cm⁻¹ at 7.20 eV.", "The cells' own indices are 1.772, 1.742, 1.733, 1.789, and those cells' mean density is 5.071 g/cm³."]}, "run_times": ["melt and quench on the learned potential PET-MAD-S 1.6 (with VASP's single points, to correct its pressure), 6 runs (100 atoms): 4,341 to 7,969 s each on 4 vCPUs (AMD EPYC, Intel Xeon).", "r²SCAN+rVV10 relaxation in VASP, 6 runs (100 atoms): 760 to 1,348 s each on 16 vCPUs (AMD EPYC, Intel Xeon).", "r²SCAN response to a field in VASP, 4 runs (100 atoms): 1,438 to 3,463 s each on 16 vCPUs (AMD EPYC, Intel Xeon).", "r²SCAN+rVV10 force constants in VASP, 4 runs (100 atoms): 467 to 1,064 s each on 16 vCPUs (AMD EPYC, Intel Xeon).", "r²SCAN+rVV10 elastic constants in VASP, 6 runs (100 atoms): 730 to 1,558 s each on 16 vCPUs (AMD EPYC, Intel Xeon).", "HSE06 levels in VASP, 4 runs (100 atoms): 122 to 455 s each on 16 vCPUs (AMD EPYC, Intel Xeon).", "r²SCAN optical spectrum in VASP, 4 runs (100 atoms): 502 to 1,339 s each on 16 vCPUs (AMD EPYC)."]}